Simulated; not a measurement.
{"formula": "PtSnSe", "space_group": "Pca2_1", "property": "Seebeck coefficient against doping and temperature", "of": {"carriers": "holes"}, "method": {"name": "Boltzmann equation at a constant relaxation time, on HSE06's bands with spin–orbit coupling, as our own script fitted them to its levels and r²SCAN's", "program": "The DFT code and BoltzTraP2 26.3.1", "known_error": "In our tests on 16 doped crystals with gaps under 1 eV in r²SCAN, it missed 66 measured coefficients by 20 μV/K in the median, and nine in ten by under 70."}, "notes": ["BoltzTraP2 interpolated the bands from 533 k-points that symmetry leaves distinct, and misses further points near the edges by about 3 meV.", "Each mass is that of one parabolic band with as many holes and the same conductivity or Seebeck coefficient. Those are of the holes alone, and count the undoped crystal's own among them.", "The values without an axis are for grains of all orientations side by side.", "While one sign of carrier conducts, the coefficient depends on how the relaxation time changes with energy, and not on its length. The second set of values has scattering in proportion to the density of states, which in doped crystals missed measurements by more, nearly always falling short, and sometimes had the wrong sign.", "The highest power factor is sought among the dopings of 10¹⁷ to 10²¹ per cm³ that give the coefficient the carriers' own sign, and leave the Fermi level within 0.5 eV of the gap.", "Doping only moves the Fermi level in the static crystal's bands, which is crude at 10²¹ per cm³. Phonon drag and polarons are left out, and whether the crystal can be so doped or so heated isn't calculated."], "caution": "Some of these results are doubtful; see the notes after them.", "values": {"net_doping_per_cm3": [1e+18, 1e+19, 1e+20, 1e+21], "seebeck_coefficient_microvolt_per_K": {"300 K": [540, 347, 178, 56], "600 K": [638, 457, 266, 99], "900 K": [40, 457, 312, 129]}, "seebeck_coefficient_with_scattering_by_density_of_states_microvolt_per_K": {"300 K": [419, 231, 96, 28], "600 K": [462, 363, 186, 55], "900 K": [-304, 222, 240, 82]}, "seebeck_coefficient_by_axis_microvolt_per_K": {"a": {"300 K": [514, 322, 160, 66], "600 K": [623, 452, 266, 119], "900 K": [-79, 444, 325, 152]}, "b": {"300 K": [550, 356, 184, 49], "600 K": [646, 457, 263, 87], "900 K": [231, 472, 303, 114]}, "c": {"300 K": [545, 352, 180, 64], "600 K": [632, 464, 273, 110], "900 K": [-106, 436, 322, 141]}}, "conductivity_over_relaxation_time_1e18_per_ohm_m_s": {"300 K": [0.071, 0.7, 6.6, 55], "600 K": [0.062, 0.61, 6.0, 51], "900 K": [0.23, 0.57, 5.3, 45]}, "conductivity_over_relaxation_time_by_axis_1e18_per_ohm_m_s": {"a": {"300 K": [0.052, 0.51, 4.2, 32], "600 K": [0.04, 0.38, 3.7, 32], "900 K": [0.18, 0.37, 3.4, 31]}, "b": {"300 K": [0.11, 1.1, 11, 94], "600 K": [0.1, 1.0, 10, 82], "900 K": [0.28, 0.91, 8.6, 70]}, "c": {"300 K": [0.047, 0.47, 4.5, 39], "600 K": [0.044, 0.42, 4.2, 38], "900 K": [0.22, 0.42, 3.8, 35]}}, "undoped_seebeck_coefficient_microvolt_per_K": {"600 K": -196, "900 K": -120}, "undoped_seebeck_coefficient_with_scattering_by_density_of_states_microvolt_per_K": {"600 K": -522, "900 K": -341}, "undoped_seebeck_coefficient_by_axis_microvolt_per_K": {"a": {"600 K": -340, "900 K": -222}, "b": {"600 K": 92, "900 K": 75}, "c": {"600 K": -373, "900 K": -244}}, "undoped_conductivity_over_relaxation_time_1e18_per_ohm_m_s": {"600 K": 0.013, "900 K": 0.24}, "undoped_conductivity_over_relaxation_time_by_axis_1e18_per_ohm_m_s": {"a": {"600 K": 0.012, "900 K": 0.2}, "b": {"600 K": 0.014, "900 K": 0.26}, "c": {"600 K": 0.014, "900 K": 0.24}}, "undoped_carriers_of_each_sign_per_cm3": {"600 K": 7.2e+16, "900 K": 1.6e+18}, "fermi_level_below_the_valence_band_top_eV": {"300 K": [-0.08, -0.02, 0.05, 0.2], "600 K": [-0.24, -0.13, 0.0, 0.19], "900 K": [-0.37, -0.25, -0.07, 0.16]}, "conductivity_mass_in_electron_masses": {"300 K": [0.4, 0.4, 0.43, 0.51], "600 K": [0.46, 0.46, 0.47, 0.55], "900 K": [0.53, 0.53, 0.54, 0.62]}, "seebeck_mass_in_electron_masses": {"300 K": [1.4, 1.5, 1.7, 1.9], "600 K": [1.8, 1.8, 1.8, 1.8], "900 K": [1.7, 1.7, 1.7, 1.7]}, "highest_power_factor_over_relaxation_time_1e10_W_per_m_K2_s": {"300 K": 24, "600 K": 58, "900 K": 82}, "doping_at_that_power_factor_per_cm3": {"300 K": 3e+20, "600 K": 4e+20, "900 K": 6e+20}, "seebeck_coefficient_at_that_power_factor_microvolt_per_K": {"300 K": 117, "600 K": 153, "900 K": 170}, "gap_of_these_bands_eV": 0.67}, "structure": {"cell": {"a": 6.319, "b": 6.335, "c": 6.297}, "sites": [["Pt", "4a", 0.0009, 0.2457, 0], ["Sn", "4a", 0.1207, 0.6276, 0.1201], ["Se", "4a", 0.1223, 0.1286, 0.3783]], "relaxed_in": "r²SCAN", "starting_structure": "a calculated one from the Materials Cloud three-dimensional crystals database, as copied in the data set Massive Atomic Diversity"}, "ground_state": {"method": "r²SCAN", "program": "dft", "energy_above_hull_meV_per_atom": 0, "magnetic_order": "none"}, "notes_on_the_results": {"notes": ["The bands are r²SCAN's, corrected by a fit to HSE06's own levels at 38 k-points. Near the edges the fit misses a point that is left out of it by about 7 meV, on average.", "The bands have a gap of 0.67 eV, against a gap of 0.45 eV in r²SCAN with spin–orbit coupling.", "Within 0.3 eV of their top, the valence bands have maxima at a point near k = (0.33, 0.32, 0) (4 valleys, in one spin–orbit branch), at a point near k = (0, 0.23, 0) (2 valleys, 0.02 eV lower), at a point near k = (0.3, 0.32, 0) (4 valleys, in one spin–orbit branch, 0.04 eV lower), at a point near k = (0, 0.33, 0.27) (4 valleys, in one spin–orbit branch, 0.08 eV lower) and further off at other points. Here k is in the reciprocal axes of the conventional cell. Valleys with a barrier of under 15 meV between them count as one. Where the coupling parts the spins, a valley that is named for a point may lie beside it.", "The undoped crystal's own electrons and holes change the coefficient by 10 μV/K or more up to 10¹⁸ per cm³ at 600 K and up to 10¹⁹ at 900 K, and the second set's often at heavier doping and lower temperature too. Those values hang on the gap, and on giving electrons and holes the same relaxation time.", "The undoped values hang on the gap, and the coefficient above all on the assumption that electrons and holes have the same relaxation time. At 600 K they hold only for a perfect crystal, since a real one's defects can outnumber so few carriers. At 300 K the gap is too wide for the sums to give them.", "The remaining notes are on the crystal's structure and ground state.", "In r²SCAN, a gap as narrow as this crystal's is often half the real one, or less."]}, "run_times": {"this_property": ["r²SCAN+SOC single point with band energies, 13 runs (12 atoms, 96 k-points): from 33 s (bands at 8 k-points) to 88 s (bands at 67 k-points) on 16 vCPUs (AMD EPYC), summing to 13 min.", "Gaussian-process model of a hybrid's correction to the bands, 3 runs: 2 to 3 s each on 4 vCPUs (AMD EPYC), summing to 8 s.", "HSE06+SOC single point with band energies, 5 runs (12 atoms, 3×3×3 k-mesh, bands at 6 k-points, light settings): 2.2 to 3.1 min each on 32 vCPUs (AMD EPYC), summing to 12 min.", "BoltzTraP2, band interpolation and Boltzmann transport (12 atoms, 20 bands, 533 irreducible k-points): 15 s on 4 vCPUs (AMD EPYC).", "BoltzTraP2, band interpolation and search for valleys (12 atoms, 20 bands, 533 irreducible k-points): 12 s on 4 vCPUs (AMD EPYC).", "Together these used 10 vCPU-hours."]}}